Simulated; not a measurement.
{"formula": "PbBiO2Cl", "space_group": "Cmcm", "property": "electric field gradients and quadrupole couplings", "method": {"name": "r²SCAN", "program": "dft", "known_error": "In our tests on 74 crystals, 83 quadrupole couplings of various elements lay typically 10% from the measured ones, and within 25% four times in five, though small ones can be far off."}, "notes": ["The gradients are for atoms at rest. Vzz is the tensor's principal value of largest size. A coupling is the size of eQVzz/h, for the isotope's tabulated quadrupole moment Q (Stone, IAEA, INDC(NDS)-0833, 2021, and for Bi arXiv:2503.19488). The gradients are calculated with harder PAW data than usual, which can change the gradients at elements other than Bi by about a tenth.", "Spin–orbit coupling is left out, which can move the gradients at and beside Pb and Bi. In our tests it moved some heavy elements' by next to nothing, and Bi's in Bi₂Se₃ by over half.", "The remaining notes are on the crystal's structure and ground state.", "With spin–orbit coupling a gap in r²SCAN is usually too narrow, so it needn't be nearer the real one than the gap without."], "caution": "Some of these results are doubtful; see the notes after them.", "values": {"sites": {"Pb": {"Vzz_1e21_V_per_m2": -11.2, "asymmetry": 0.34}, "Bi": {"Vzz_1e21_V_per_m2": -35.3, "asymmetry": 0.22, "Vzz_axis": "along b", "isotope": "209Bi", "quadrupole_coupling_size_MHz": 360, "highest_NQR_line_MHz": 59.8}, "O": {"Vzz_1e21_V_per_m2": 3.18, "asymmetry": 0.96, "isotope": "17O", "quadrupole_coupling_size_MHz": 1.97, "highest_NQR_line_MHz": 0.525}, "Cl": {"Vzz_1e21_V_per_m2": 0.5, "asymmetry": 0.15, "isotope": "35Cl", "quadrupole_coupling_size_MHz": 0.996, "highest_NQR_line_MHz": 0.5}}}, "structure": {"cell": {"a": 5.649, "b": 12.501, "c": 5.592}, "sites": [["Pb", "4c", 0, 0.1064, 0.25], ["Bi", "4c", 0, 0.4118, 0.25], ["O", "8e", 0.2634, 0, 0], ["Cl", "4c", 0, 0.7549, 0.25]], "relaxed_in": "r²SCAN", "starting_structure": "a measured one from the Crystallography Open Database"}, "ground_state": {"method": "r²SCAN", "program": "dft", "energy_above_hull_meV_per_atom": 0, "magnetic_order": "none"}, "notes_on_the_results": {"notes": ["By Löwdin's projections, Bi's p orbital along the axis of Vzz holds 0.69 electrons, and the two across it 0.53 each on average. These counts move charge from anions to cations, so they compare only between sites with like neighbours, and to about 0.03 electron. In our tests an imbalance of under 0.2 electron followed the gradient poorly.", "Where the asymmetry is near 1, Vzz's sign and axis say little.", "The remaining notes are on the crystal's structure and ground state.", "Without spin–orbit coupling, a wide gap in r²SCAN of an oxide of Bi is typically within about 10% of the measured edge of absorption."]}, "run_times": {"this_property": ["r²SCAN single point with electric field gradients (10 atoms, 200 k-points, 800 eV cutoff): 19 s on 4 vCPUs (AMD EPYC).", "r²SCAN single point (10 atoms, 200 k-points): 11 s on 4 vCPUs (AMD EPYC).", "Together these used 2.0 vCPU-minutes."]}}